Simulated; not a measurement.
{"formula": "Nb2AlC", "space_group": "P6_3/mmc", "property": "sound speeds, the Debye temperature, and rough estimates of the thermal conductivity", "method": {"name": "Christoffel's equation for sound, starting from the crystal as relaxed in PBE+D3", "program": "dft", "run_in": "PBE+D3", "by_quantity": ["Debye temperature, longitudinal speed of sound, transverse speed of sound: PBE+D3, from the elastic constants"], "in_general": "The elastic constants, from strained cells in the ground state's own method, give the speeds and the Debye temperature. Cahill's model gives the conductivity of a glass, and Slack's formula a rough one for the crystal, with no scattering calculated and the anharmonicity guessed from Poisson's ratio. In our test on 51 measured crystals, with r²SCAN's elastic constants, Slack's was typically off by a factor of 2.6, either way. The ground state's own program gives the stresses. Our own scripts fit the elastic constants to them, and apply the published formulas."}, "structure": {"cell": {"a": 3.084, "c": 13.811}, "sites": [["Nb", "4f", "1/3", "2/3", 0.5899], ["Al", "2c", "1/3", "2/3", 0.25], ["C", "2a", 0, 0, 0]], "relaxed_in": "PBE+D3", "starting_structure": "a calculated one from the Materials Project"}, "values": {"longitudinal_sound_speed_of_a_polycrystal_in_km/s": 7.33, "shear_sound_speed_of_a_polycrystal_in_km/s": 4.34, "Debye_mean_of_the_sound_speeds_in_km/s": 4.79, "highest_sound_speed_in_any_direction_in_km/s": 7.6, "lowest_sound_speed_in_any_direction_in_km/s": 3.86, "acoustic_impedance_of_a_polycrystal_in_MRayl": 48.1, "Debye_temperature_from_the_elastic_constants_in_K": 588, "least_lattice_thermal_conductivity_at_300_K_by_Cahill's_model_in_W/(m_K)": 1.22, "lattice_thermal_conductivity_at_300_K_by_Slack's_formula_in_W/(m_K)": null}, "notes_on_the_results": {"notes": ["Sound, from the elastic constants by the DFT code's PBE+D3: in a polycrystal 7.33 km/s lengthwise and 4.34 in shear, from a bulk modulus of 188 GPa, a shear modulus of 123 GPa and a density of 6.56 g/cm³. Its acoustic impedance is 48.1 MRayl.", "The three waves' speeds in km/s are 7.12, 4.83 and 4.18 along a; 6.92, 4.83 and 4.83 along c. Over all directions they range from 3.86 to 7.60.", "Debye temperature: 588 K, from a mean speed of 4.79 km/s, which is over the single crystal's directions and weights the slowest waves most.", "Cahill's model gives 1.22 W/(m K) at 300 K for the conductivity that its lattice would have as a glass, which is roughly the least that it could have.", "In PBE+D3 it is a metal, whose electrons carry and scatter heat, so Slack's estimate is left out."]}, "run_times": {"this_calculation": ["PBE+D3 relaxation in a fixed cell for the elastic constants, 4 runs (8 atoms, 2,420 k-points): from 5 s (3 steps) to 46 s (4 steps) on 16 vCPUs (AMD EPYC), summing to 77 s."]}}